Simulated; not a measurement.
{"formula": "Cu7Ag", "space_group": "Fm-3m", "property": "surface energy and work function", "of": {"face": "(1 0 0)", "terminations": ["4 Cu, with Cu3Ag at 1.83 Å beneath it as cut", "Cu3Ag, with 4 Cu at 1.83 Å beneath it as cut"]}, "method": {"name": "r²SCAN on a slab", "program": "dft", "known_error": "In our r²SCAN tests, work functions were 0.2 eV too low on average and up to 0.7 (37 faces of 16 crystals), and five elements' mean surface energies within 21% of measurement; compounds' are untested."}, "notes": ["The surface stress is rough: in our test on one face of a metal, it went from 0.8 to 1.9 N/m with the mesh and the thickness.", "The cut breaks 44.9 Cu–Cu (2.59 Å) and 15.0 Cu–Ag (2.59 Å) bonds per nm², for the two new faces together.", "The slab's two sides differ, so its energy and stress are their means, and any pair of numbers is in the order of the terminations.", "The slab is bare and stoichiometric. A learned potential (PET-OMat) chose its cut and starting positions, from which r²SCAN relaxed it, with its middle held. A reconstruction may have been missed, and no other thickness was tried."], "values": {"mean_surface_energy_J_per_m2": 1.52, "work_function_eV": [4.5, 4.42], "mean_tensile_surface_stress_averaged_over_directions_N_per_m": 1.3, "outer_atoms_move_out_from_slab_middle_A": [{"Cu": -0.07}, {"Ag": 0.2, "Cu": -0.18}]}, "structure": {"cell": {"a": 7.315}, "sites": [["Cu", "4a", 0, 0, 0], ["Cu", "24d", 0, 0.25, 0.25], ["Ag", "4b", 0.5, 0.5, 0.5]], "relaxed_in": "r²SCAN", "starting_structure": "an ordered model of a disordered alloy, made by putting other elements into a structure from the Materials Project or the Crystallography Open Database and relaxing it with the learned potential PET-OMat", "slab": {"atoms": 24, "thickness_A": 11.0, "surface_cell": {"a": 5.17, "b": 5.17, "gamma": 90.0}}}, "ground_state": {"method": "r²SCAN", "program": "dft", "energy_above_hull_meV_per_atom": 71, "magnetic_order": "none"}, "notes_on_the_results": {"notes": ["The remaining notes are on the crystal's structure and ground state.", "Another structure of this formula, one from OQMD in space group Pmmm, lies 20 meV per atom below the crystal."]}, "run_times": {"this_property": ["The learned potential PET-OMat, first guess at the structure, which DFT may not use (8 atoms): 7 s on 4 vCPUs (Intel Xeon).", "The learned potential PET-OMat, screening and relaxations of candidate slabs, 3 runs (at most 112 atoms): from 27 s (1 face) to 89 s (7 faces) on 16 vCPUs, summing to 2.4 min.", "r²SCAN relaxation in a fixed cell, 2 runs (24 atoms, 49 k-points, cell with vacuum): 45 s (4 steps) and 46 s (6 steps) on 4 vCPUs (AMD EPYC).", "r²SCAN relaxation in a fixed cell, 2 runs (32 atoms, 35 k-points, cell with vacuum, 4 steps): 27 to 48 s each on 16 vCPUs (AMD EPYC).", "r²SCAN single point, 5 runs: from 43 s (8 atoms, 1,936 k-points) to 4.5 min (8 atoms, 2,288 k-points) on 4 vCPUs, summing to 8.5 min.", "r²SCAN single point, 2 runs (32 atoms, 88 k-points, cell with vacuum): 61 to 78 s each on 16 vCPUs (AMD EPYC).", "Together these used 2.3 vCPU-hours.", "These runs were for 4 cuts of its faces together."]}}